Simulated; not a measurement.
{"material": "amorphous SiO₂/largely crystalline HfO₂ with an oxide layer of 50% In and 50% Mo", "family": "dipole layers between amorphous silica and largely crystalline hafnia", "design": {"dopant": "Mo", "codopant": "In", "share": 50}, "added_cations_1e14_per_cm2": {"In": 3.63, "Mo": 3.63}, "method": "Learned potentials made this structure. NEP89 quenched the two films, and PET-MAD relaxed them, and then, with every mass set to 25 u, melted the middle of the stack at 5000 K, held it at 3200 K for 4.5 ps, cooled it to 1400 K in 9 ps and then to 100 K, and relaxed it. r²SCAN at 500 eV (PAW, Γ point, dipole correction) then relaxed it for up to 12 steps, towards 0.12 eV/Å. Atoms tagged 0 stayed where the potentials put them, and those tagged 2 moved as one body. The undoped stacks' and crystalline oxides' values were calculated beforehand in the DFT code, with the same PAW files. A threshold shift is the vacuum step of a blank, which is the same stack with a layer of HfO₂, less this stack's.", "check_against_measurements": "This method missed its check: for six elements, differences between mean shifts were 0.32 V off, where 0.25 was allowed and predicting no change gives 0.44. That supports a large change's direction, and not its size. The other quantities are unchecked. No measured shift was compared for In. No measured shift was compared for Mo.", "limits": "There is no silicon channel, gate metal or fixed charge, and the layer was put at the interface by hand. The potentials have no explicit long-range electrostatics. PET-MAD's energies favour large dipoles more than r²SCAN's do, so it probably exaggerates differences between layers. The slab's free faces can set its gap. The melt's height is fixed by an assumed volume for each oxide, which the added thickness mostly repeats.", "note": "This is one small glass. Its step scatters from glass to glass by 0.6 to 1.2 V, depending on the layer, so only the mean of many is a prediction. A state's shares are as the DFT code divides it among the atoms, and another division would give other shares.", "zero_of_the_shifts": "The blank only adds HfO₂ to HfO₂, which should shift nothing, yet its vacuum step lies 0.26 ± 0.05 V from that of the stack with no layer, for an unknown cause. So the zero of these shifts is unsure by about that much, and those from the blank were mostly more negative than the measured ones. This layer's mean shift is negative from the blank and positive from the stack with no layer, so the calculation doesn't show which way it moves a threshold.", "threshold_shift_of_all_cells_V": {"mean": -0.236, "standard_error": 0.079, "cells": 126, "mean_from_the_stack_with_no_layer": 0.022}, "r2SCAN": {"vacuum_step_hafnia_less_silica_eV": -2.468, "slab_gap_eV": 1.825, "highest_filled_state_shares": {"O": 0.95, "Si": 0.05, "Hf": 0.0, "In": 0.0, "Mo": 0.01}, "lowest_empty_state_shares": {"O": 0.4, "Si": 0.0, "Hf": 0.04, "In": 0.01, "Mo": 0.55}, "threshold_shift_V": 0.828, "largest_force_left_eV_per_angstrom": 1.106, "dopants": {"In": {"effective_coordination_number": 4.57, "oxygen_bond_angstrom": 2.112, "share_of_its_oxygens_on_Si": 0.07, "share_of_its_oxygens_on_Hf": 0.57}, "Mo": {"effective_coordination_number": 4.28, "oxygen_bond_angstrom": 1.804, "share_of_its_oxygens_on_Si": 0.06, "share_of_its_oxygens_on_Hf": 0.67}}, "Si_O_Si_bridges": 47, "oxygens_on_one_Si": 3, "O_O_bonds": 0}, "HSE06_on_that_structure": {"vacuum_step_hafnia_less_silica_eV": -2.547, "slab_gap_eV": 2.935}, "structure_from_the_learned_potentials": {"cell_angstrom": [10.5, 10.5, 30.0], "elements": "O O Si O Si O Si O O O O Si O Si O O Si O O O O O O Si O O O O Si O O O Si Si Si O O Si O O Si O Si O O Si Si O O Si O Si Si O Si Si O O O O O O O O O O O Si O O Si Si O O Hf Hf O O O Hf Hf O O O O Hf Hf O Hf O Hf Hf O O O O O O O Hf Hf O O O O O O O O O Hf Hf O O O Hf Hf O O Hf O Hf O O O O Hf O Hf Hf O Hf Hf O O O O O Hf O Hf O O O In O O O Mo In O O O O O O In O O Mo In O O O Mo O O Mo O O", "tags": "00001100111011010101000000110000100001011011001110101111010001100100101011122122111212212221211121221111211112211212122221222111222112221212122111111111111111111111111111", "positions_angstrom": [[2.664, 7.051, 7.503], [5.564, 3.476, 7.975], [6.219, 0.589, 7.005], [2.446, 10.055, 8.915], [4.159, 3.97, 11.839], [7.058, 9.907, 10.3], [6.163, 3.412, 6.474], [1.375, 8.033, 5.47], [7.7, 8.924, 12.738], [6.632, 6.48, 10.062], [10.099, 7.714, 12.142], [8.824, 4.387, 7.292], [4.839, 5.489, 11.915], [6.099, 1.734, 12.302], [7.292, 1.156, 8.117], [0.553, 5.355, 11.122], [5.41, 6.345, 5.981], [4.058, 7.03, 9.884], [6.736, 7.254, 5.671], [0.385, 10.267, 10.221], [0.376, 8.959, 7.722], [8.032, 5.595, 7.972], [9.531, 3.603, 8.533], [0.558, 3.048, 8.555], [3.46, 4.846, 8.553], [6.916, 9.828, 6.27], [4.961, 2.849, 12.736], [6.518, 1.906, 10.719], [0.179, 8.973, 6.124], [4.008, 6.889, 5.287], [3.392, 2.081, 8.575], [5.607, 4.732, 5.657], [1.015, 3.742, 11.531], [7.649, 8.38, 6.462], [3.836, 6.4, 8.43], [9.908, 4.815, 6.152], [5.872, 1.86, 6.008], [9.337, 8.904, 12.931], [5.21, 6.528, 7.579], [1.122, 7.798, 9.974], [10.176, 0.826, 11.221], [7.77, 8.082, 8.073], [5.272, 6.734, 10.93], [9.206, 6.839, 9.912], [9.162, 8.438, 5.825], [3.307, 0.58, 7.952], [7.87, 6.777, 9.045], [9.802, 10.4, 12.514], [0.4, 2.136, 11.844], [0.934, 4.253, 6.046], [2.564, 3.919, 12.133], [4.21, 3.451, 8.839], [7.442, 0.944, 9.779], [5.625, 0.146, 12.385], [1.068, 9.238, 9.189], [6.475, 9.407, 11.756], [0.987, 2.714, 5.425], [4.524, 3.474, 10.377], [1.383, 4.032, 7.576], [1.86, 5.415, 5.413], [4.829, 0.07, 7.701], [1.26, 3.244, 9.957], [8.937, 1.293, 10.27], [2.594, 0.757, 6.498], [7.766, 3.491, 6.493], [7.338, 1.886, 13.316], [0.278, 0.039, 5.617], [2.464, 6.873, 5.883], [5.495, 8.119, 11.732], [0.528, 1.597, 7.806], [0.05, 6.866, 10.815], [1.073, 1.298, 6.276], [2.684, 0.742, 17.479], [10.168, 5.403, 18.653], [6.408, 3.148, 19.496], [2.546, 8.757, 24.293], [1.075, 8.76, 22.899], [10.118, 7.133, 21.064], [9.046, 8.768, 22.692], [2.547, 1.755, 24.292], [3.632, 5.499, 20.634], [1.894, 10.447, 21.206], [7.406, 1.419, 19.998], [1.4, 0.008, 24.713], [2.809, 3.588, 20.321], [2.546, 5.253, 24.29], [10.463, 3.506, 23.177], [10.487, 3.56, 21.1], [7.8, 5.258, 24.277], [3.844, 7.006, 24.662], [5.209, 7.007, 23.187], [2.975, 1.52, 20.661], [3.843, 0.006, 24.668], [5.379, 3.579, 21.125], [9.374, 1.532, 18.32], [7.984, 6.664, 19.728], [9.046, 1.757, 22.695], [5.784, 7.201, 18.138], [1.078, 5.256, 22.894], [5.207, 0.007, 23.189], [9.524, 5.234, 20.492], [1.667, 3.596, 17.621], [4.172, 3.253, 16.814], [3.342, 8.841, 15.724], [3.792, 8.761, 22.707], [0.144, 5.151, 15.727], [9.099, 9.185, 18.514], [4.484, 10.253, 20.801], [6.68, 1.898, 17.466], [6.322, 8.758, 22.893], [5.21, 3.506, 23.186], [0.809, 1.618, 17.59], [4.329, 2.07, 19.092], [6.324, 1.755, 22.9], [5.548, 7.339, 15.044], [10.465, 7.007, 23.175], [8.995, 8.721, 20.502], [9.097, 7.01, 24.645], [6.654, 0.005, 24.711], [7.799, 8.758, 24.278], [9.05, 5.259, 22.692], [2.697, 8.704, 21.015], [1.399, 3.507, 24.713], [9.095, 0.01, 24.655], [3.796, 1.754, 22.706], [2.721, 5.578, 18.679], [1.135, 5.725, 17.422], [0.424, 10.296, 16.758], [7.801, 1.756, 24.282], [10.461, 0.01, 23.18], [3.844, 3.503, 24.662], [5.296, 8.782, 19.598], [7.659, 0.232, 18.382], [6.324, 5.258, 22.892], [6.655, 3.511, 24.708], [1.402, 7.004, 24.708], [2.212, 6.792, 21.027], [9.094, 3.509, 24.648], [9.508, 1.915, 20.366], [3.796, 5.253, 22.706], [9.626, 8.821, 16.444], [1.078, 1.758, 22.897], [6.656, 7.009, 24.706], [4.874, 4.686, 18.978], [4.663, 1.129, 17.082], [8.178, 3.79, 20.135], [3.238, 8.663, 19.06], [9.796, 10.483, 20.973], [3.69, 7.225, 14.997], [6.163, 9.15, 15.724], [0.146, 4.077, 13.148], [2.898, 5.995, 15.996], [5.744, 9.834, 17.853], [7.974, 10.184, 16.251], [9.626, 8.654, 14.506], [1.105, 1.674, 19.582], [7.251, 1.672, 15.319], [3.053, 7.174, 13.444], [7.13, 9.328, 20.089], [3.424, 3.736, 18.328], [2.174, 9.222, 17.382], [5.449, 0.521, 15.272], [8.58, 3.323, 15.241], [4.894, 7.188, 20.914], [10.256, 3.681, 14.817], [0.658, 2.351, 15.533], [8.22, 7.19, 16.737], [7.341, 6.375, 18.063], [0.769, 7.679, 17.121], [7.139, 4.673, 17.825]]}, "structure_after_r2SCAN": {"cell_angstrom": [10.5, 10.5, 30.0], "elements": "O O Si O Si O Si O O O O Si O Si O O Si O O O O O O Si O O O O Si O O O Si Si Si O O Si O O Si O Si O O Si Si O O Si O Si Si O Si Si O O O O O O O O O O O Si O O Si Si O O Hf Hf O O O Hf Hf O O O O Hf Hf O Hf O Hf Hf O O O O O O O Hf Hf O O O O O O O O O Hf Hf O O O Hf Hf O O Hf O Hf O O O O Hf O Hf Hf O Hf Hf O O O O O Hf O Hf O O O In O O O Mo In O O O O O O In O O Mo In O O O Mo O O Mo O O", "tags": "00001100111011010101000000110000100001011011001110101111010001100100101011122122111212212221211121221111211112211212122221222111222112221212122111111111111111111111111111", "positions_angstrom": [[2.664, 7.051, 7.503], [5.564, 3.476, 7.975], [6.219, 0.589, 7.005], [2.446, 10.055, 8.915], [4.18, 4.022, 11.826], [7.112, 9.932, 10.311], [6.163, 3.412, 6.474], [1.375, 8.033, 5.47], [7.763, 8.892, 12.727], [6.643, 6.488, 10.065], [10.141, 7.715, 12.172], [8.824, 4.387, 7.292], [4.852, 5.539, 11.914], [6.182, 1.826, 12.302], [7.292, 1.156, 8.117], [0.626, 5.415, 11.019], [5.41, 6.345, 5.981], [4.061, 7.052, 9.877], [6.736, 7.254, 5.671], [0.365, 10.386, 10.152], [0.376, 8.959, 7.722], [8.032, 5.595, 7.972], [9.531, 3.603, 8.533], [0.558, 3.048, 8.555], [3.46, 4.846, 8.553], [6.916, 9.828, 6.27], [5.03, 2.921, 12.717], [6.461, 1.864, 10.701], [0.179, 8.973, 6.124], [4.008, 6.889, 5.287], [3.392, 2.081, 8.575], [5.607, 4.732, 5.657], [1.042, 3.805, 11.482], [7.649, 8.38, 6.462], [3.836, 6.4, 8.43], [9.908, 4.815, 6.152], [5.872, 1.86, 6.008], [9.404, 8.961, 12.895], [5.21, 6.528, 7.579], [1.11, 7.888, 9.99], [10.176, 0.927, 11.182], [7.77, 8.082, 8.073], [5.279, 6.769, 10.909], [9.196, 6.876, 9.939], [9.162, 8.438, 5.825], [3.307, 0.58, 7.952], [7.879, 6.781, 9.039], [9.79, 10.449, 12.418], [0.362, 2.24, 11.853], [0.934, 4.253, 6.046], [2.586, 3.952, 12.123], [4.21, 3.451, 8.839], [7.456, 0.966, 9.758], [5.835, 0.153, 12.554], [1.046, 9.3, 9.174], [6.571, 9.392, 11.742], [0.987, 2.714, 5.425], [4.539, 3.499, 10.377], [1.383, 4.032, 7.576], [1.86, 5.415, 5.413], [4.829, 0.07, 7.701], [1.29, 3.239, 9.943], [8.914, 1.407, 10.267], [2.594, 0.757, 6.498], [7.766, 3.491, 6.493], [7.46, 2.03, 13.248], [0.278, 0.039, 5.617], [2.464, 6.873, 5.883], [5.531, 8.172, 11.693], [0.528, 1.597, 7.806], [0.07, 6.916, 10.792], [1.073, 1.298, 6.276], [2.538, 1.478, 17.231], [10.054, 6.071, 18.423], [6.285, 3.915, 19.283], [2.42, 9.526, 24.08], [0.95, 9.53, 22.686], [9.986, 7.889, 20.85], [8.921, 9.538, 22.479], [2.422, 2.525, 24.079], [3.492, 6.27, 20.414], [1.759, 11.209, 21.032], [7.243, 2.167, 19.777], [1.275, 0.778, 24.5], [2.688, 4.338, 20.111], [2.421, 6.023, 24.077], [10.338, 4.276, 22.964], [10.361, 4.317, 20.895], [7.675, 6.028, 24.064], [3.719, 7.775, 24.45], [5.084, 7.777, 22.974], [2.847, 2.271, 20.459], [3.718, 0.776, 24.455], [5.264, 4.355, 20.915], [9.236, 2.239, 18.16], [7.839, 7.384, 19.553], [8.921, 2.527, 22.482], [5.661, 7.974, 17.946], [0.953, 6.025, 22.681], [5.082, 0.777, 22.976], [9.418, 5.981, 20.265], [1.575, 4.3, 17.325], [4.108, 4.016, 16.64], [2.858, 9.626, 15.214], [3.667, 9.531, 22.494], [0.003, 5.907, 15.422], [8.952, 9.926, 18.335], [4.331, 11.018, 20.589], [6.59, 2.692, 17.271], [6.197, 9.528, 22.68], [5.085, 4.276, 22.973], [0.666, 2.336, 17.427], [4.195, 2.812, 18.884], [6.199, 2.525, 22.687], [5.331, 8.252, 14.902], [10.34, 7.777, 22.962], [8.849, 9.478, 20.31], [8.972, 7.78, 24.432], [6.528, 0.775, 24.498], [7.674, 9.528, 24.065], [8.925, 6.029, 22.479], [2.58, 9.48, 20.78], [1.274, 4.277, 24.5], [8.97, 0.78, 24.442], [3.671, 2.524, 22.493], [2.552, 6.298, 18.467], [0.998, 6.443, 17.159], [0.277, 11.01, 16.58], [7.676, 2.526, 24.07], [10.336, 0.78, 22.967], [3.719, 4.272, 24.449], [5.161, 9.552, 19.346], [7.506, 0.953, 18.167], [6.199, 6.028, 22.679], [6.53, 4.28, 24.495], [1.277, 7.774, 24.495], [2.084, 7.57, 20.821], [8.969, 4.278, 24.435], [9.34, 2.673, 20.174], [3.671, 6.023, 22.493], [9.493, 9.522, 16.308], [0.953, 2.528, 22.685], [6.53, 7.779, 24.493], [4.73, 5.466, 18.776], [4.526, 1.867, 16.906], [8.049, 4.53, 19.965], [3.116, 9.446, 18.816], [9.655, 11.24, 20.772], [3.503, 8.016, 14.733], [6.169, 10.1, 14.985], [0.13, 4.278, 13.046], [2.765, 6.818, 15.82], [5.6, 10.664, 17.694], [7.854, 10.868, 16.003], [9.686, 8.895, 14.473], [0.986, 2.442, 19.396], [7.095, 2.628, 15.197], [3.068, 7.63, 13.132], [6.989, 10.08, 19.896], [3.296, 4.488, 18.123], [2.051, 9.945, 17.108], [5.31, 1.433, 15.072], [8.037, 4.509, 14.657], [4.746, 7.953, 20.7], [9.84, 4.471, 14.614], [-0.209, 3.076, 15.617], [8.163, 7.844, 16.612], [7.192, 7.108, 17.889], [0.624, 8.398, 17.067], [7.0, 5.395, 17.657]]}, "run_times": ["melt and quench of 2 cells with the learned potential PET-MAD, 64 runs (170 atoms): 1,964 to 9,350 s each on 4 vCPUs (AMD EPYC, Intel Xeon).", "r²SCAN relaxation, 128 runs (170 atoms): 116 to 1,309 s each on 16 vCPUs (AMD EPYC, Intel Xeon).", "HSE06 single point, 4 runs (170 atoms): 805 to 995 s each on 16 vCPUs (Intel Xeon)."]}